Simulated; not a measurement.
{"formula": "Ni2PdO4", "space_group": "Cmmm", "property": "band gap", "method": {"name": "HSE06, without phonons or spin–orbit coupling", "program": "dft", "known_error": "In our tests on 44 magnetic insulators of 3d metals, HSE06 missed the measured gap, mostly an edge of absorption, by 0.7 eV on average, and was usually too wide."}, "notes": ["Excitations within a partly filled d shell can absorb light far below this gap.", "Coordinates of k are in the reciprocal axes of the conventional cell.", "The remaining notes are on the crystal's structure and ground state.", "r²SCAN+U can choose the wrong magnetic order, or give one to a crystal that really has none."], "values": {"band_gap_eV": 3.0, "gap_type": "indirect", "valence_top_at": "zone-boundary point k = (0.5, 0.5, 0)", "conduction_bottom_at": "zone-boundary point k = (0, 1, 0)", "least_direct_gap_eV": 3.32, "least_direct_gap_at": "zone-boundary point k = (0, 1, 0)", "sizes_of_the_largest_moments_within_atomic_spheres_μB": {"Ni": 1.7}}, "structure": {"cell": {"a": 5.885, "b": 8.462, "c": 2.998}, "sites": [["Ni", "4e", 0.25, 0.25, 0], ["Pd", "2c", 0.5, 0, 0.5], ["O", "4g", 0.2756, 0, 0], ["O", "4j", 0, 0.2643, 0.5]], "relaxed_in": "r²SCAN+U (U = 2.4 eV on Ni)", "starting_structure": "a calculated one from the Alexandria database"}, "ground_state": {"method": "r²SCAN+U", "program": "dft", "energy_above_hull_meV_per_atom": 13, "band_gap_eV": 1.86, "magnetic_order": "antiferromagnetic"}, "run_times": {"this_property": ["HSE06 single point with band energies (7 atoms, 96 k-points, bands at 3 k-points, spin-polarised): 20 s on 16 vCPUs (AMD EPYC)."]}}